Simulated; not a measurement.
{"formula": "TlUOBr4", "space_group": "C2/m", "property": "electric field gradients and quadrupole couplings", "method": {"name": "r²SCAN+rVV10", "program": "dft", "known_error": "In our tests on 74 crystals, none a known magnet or with a U, 83 quadrupole couplings lay typically 10% from the measured ones, but small ones can be far off, and in four salts with nearly degenerate d orbitals Fe's Mössbauer splittings were mostly 1.6 to 3 times too large."}, "notes": ["The gradients are for atoms at rest. Vzz is the tensor's principal value of largest size. A coupling is the size of eQVzz/h, for the isotope's tabulated quadrupole moment Q (Stone, IAEA, INDC(NDS)-0833, 2021). A site's number counts its element's sites in the structure's order.", "Spin–orbit coupling is left out, which can move the gradients at and beside Tl and U. In our tests it moved some heavy elements' by next to nothing, and Bi's in Bi₂Se₃ by over half.", "We haven't compared a gradient at Tl with measurement, so the known error doesn't cover it.", "The gradients are those of the magnetic state, whose order, uneven filling of the orbitals or slight distortion can give a site a gradient or an asymmetry that the structure's symmetry forbids. Where it makes a site's atoms differ, the largest is given. An NQR line leaves out the hyperfine field of that order, which would split it.", "The remaining notes are on the crystal's structure and ground state.", "A partly filled 5f shell has several states in r²SCAN, and a calculation can end in one that is up to 0.1 eV per atom above the lowest, with another gap and another ranking of the magnetic orders.", "The ground state's moments on uranium are the spins alone, without the orbital moments that spin–orbit coupling brings. The real moments on uranium, and their order, may be quite different, or they may vanish.", "r²SCAN puts the filled 5f levels of uranium too high and the empty ones too low, so the real gap may be much wider than r²SCAN's, as it was by 1.5 to 2 eV in our tests of three dioxides.", "With spin–orbit coupling a gap in r²SCAN+rVV10 is usually too narrow, so it needn't be nearer the real one than the gap without.", "r²SCAN+rVV10 can choose the wrong magnetic order, or give one to a crystal that really has none."], "caution": "Some of these results are doubtful; see the notes after them.", "values": {"sites": {"Tl": {"Vzz_1e21_V_per_m2": -1.22, "asymmetry": 0.41}, "U": {"Vzz_1e21_V_per_m2": null}, "O": {"Vzz_1e21_V_per_m2": 2.36, "asymmetry": 0.12, "isotope": "17O", "quadrupole_coupling_size_MHz": 1.46, "highest_NQR_line_MHz": 0.437}, "Br1": {"Vzz_1e21_V_per_m2": 8.95, "asymmetry": 0.82, "Vzz_axis": "towards a neighbouring U", "isotope": "79Br", "quadrupole_coupling_size_MHz": 66.8, "highest_NQR_line_MHz": 37.0}, "Br2": {"Vzz_1e21_V_per_m2": 8.76, "asymmetry": 0.85, "Vzz_axis": "towards a neighbouring U", "isotope": "79Br", "quadrupole_coupling_size_MHz": 65.4, "highest_NQR_line_MHz": 36.4}}}, "structure": {"cell": {"a": 13.406, "b": 4.106, "c": 7.941, "beta": 107.49}, "sites": [["Tl", "2a", 0, 0, 0], ["U", "2d", 0, 0.5, 0.5], ["O", "2c", 0, 0, 0.5], ["Br", "4i", 0.3514, 0, 0.1764], ["Br", "4i", 0.3539, 0, 0.6767]], "relaxed_in": "r²SCAN+rVV10", "starting_structure": "a calculated one, made by putting other elements into a structure from the Materials Project or the Crystallography Open Database and relaxing it with the learned potential PET-OMat"}, "ground_state": {"method": "r²SCAN+rVV10", "program": "dft", "energy_above_hull_meV_per_atom": 0, "magnetic_order": "antiferromagnetic"}, "notes_on_the_results": {"notes": ["In 10²¹ V/m², Vzz comes out as −41.0 (asymmetry 0.32) at U. That isn't given as a value, since the f shell may be partly filled, and this calculation can't be relied on for which of its orbitals are filled.", "By Löwdin's projections, Br1's p orbital along the axis of Vzz holds 1.67 electrons, and the two across it 1.78 each on average; Br2's p orbital along the axis of Vzz holds 1.67 electrons, and the two across it 1.78 each on average. These counts move charge from anions to cations, so they compare only between sites with like neighbours, and to about 0.03 electron. In our tests an imbalance of under 0.2 electron followed the gradient poorly.", "Where the asymmetry is near 1, Vzz's sign and axis say little."]}, "run_times": {"this_property": ["r²SCAN+rVV10 single point with electric field gradients (14 atoms, 120 k-points, spin-polarised): 32 s on 16 vCPUs (AMD EPYC).", "r²SCAN+rVV10 single point (14 atoms, 120 k-points, spin-polarised): 34 s on 16 vCPUs (AMD EPYC).", "Together these used 18 vCPU-minutes."]}}